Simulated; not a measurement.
{"formula": "YZrFe6B4", "space_group": "Pmmm", "property": "Bader charges", "method": {"name": "r²SCAN, with Bader's analysis of the density", "program": "our DFT code", "known_error": "In our tests on over 100 crystals, our DFT code's and VASP's mean charges of an element differed by 0.01 e in the median, and by about 0.3 e at most, in perchlorates, where our DFT code's match a calculation with all the electrons."}, "notes": ["Sites are numbered by element in the order of the structure's list, and are given only where an element's atoms differ by 0.05 e or more.", "A Bader charge is not an oxidation state: in a salt it's usually smaller, and in an alloy it also counts how the atoms share the space.", "Our own script averages the atoms' charges, and gives any maximum of the density on a bond between two like atoms of a non-metal or metalloid to those atoms.", "Electrons between the atoms, as in an electride, count as an atom's unless the density has a maximum there.", "The remaining notes are on the crystal's structure and ground state.", "r²SCAN puts the magnetic metals Cr, Fe and Co too low in energy beside many of their compounds, so one that has been made can seem unstable, most of all where that element is among its competing phases.", "r²SCAN can give a metal moments that are too large, or that the real one lacks, and can choose the wrong order."], "structure": {"cell": {"a": 3.241, "b": 4.872, "c": 8.416}, "sites": [["Y", "1a", 0, 0, 0], ["Zr", "1g", 0, 0.5, 0.5], ["Fe", "1d", 0.5, 0, 0.5], ["Fe", "1f", 0.5, 0.5, 0], ["Fe", "4v", 0.5, 0.2522, 0.2555], ["B", "2q", 0, 0, 0.3397], ["B", "2r", 0, 0.5, 0.1719]], "relaxed_in": "r²SCAN", "starting_structure": "a calculated one, made by putting other elements into a structure from the Materials Project or the Crystallography Open Database and relaxing it with the learned potential PET-OMat"}, "values": {"mean_charges_e": {"Y": 1.63, "Zr": 1.71, "Fe": -0.02, "B": -0.81}, "charges_of_unlike_sites_e": {"Fe1": -0.06, "Fe2": 0.02, "Fe3": -0.02}, "mean_basin_volumes_Å3": {"Y": 13.1, "Zr": 12.8, "Fe": 11.4, "B": 9.7}}, "ground_state": {"method": "r²SCAN", "program": "our DFT code", "energy_above_hull_meV_per_atom": 170, "magnetic_order": "ferromagnetic"}, "run_times": {"this_property": ["Our DFT code, r²SCAN single point with Bader charges (12 atoms, 672 k-points, spin-polarised): 48 s on 16 vCPUs (AMD EPYC)."]}}